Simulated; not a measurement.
{"formula": "Hf2PdSb", "space_group": "P2_1/m", "property": "orbital make-up of the electronic states", "method": {"name": "r²SCAN, with Löwdin's projections of the states", "program": "our DFT code", "known_error": "In our tests on 61 crystals, our DFT code and VASP agreed within 0.05 eV on a centre and 1 point on a share nine times in ten, but another choice of orbitals often changes a share by 10 to 60% of itself, and typically moves a centre by 0.1 eV, or by 0.3 for an early metal's d and 0.7 for a metal's p."}, "notes": ["Our DFT code projects the states on free atoms' orbitals, made orthogonal by Löwdin's method, and our own script averages over energy, so counts and shares are approximate.", "A shell's centre is the mean energy of the middle 80% of its filled states, over all its element's atoms, and its marks are the means around their 10% and 90% points. Its count includes its share of the bonds, so a formally empty shell has one too.", "Energies are from the Fermi level, and states are counted down to −12 eV, or −17 for Hf 5d, Sb 5s and Sb 5p. A shell may have gaps between its marks, so its centre is a mean and needn't be a level. Weight in a distant band can pull a mark far out, and the centre too.", "Densities of states are of both spins, and are converged to about 5%, except beside narrow peaks and in dips. Those at the Fermi level are averaged over about 0.1 eV, so beside a steep edge they take in its tail.", "The rest of the states lies in shells that aren't named, such as most elements' outer s, or in no orbital, as between the atoms. Most metals' empty p shells aren't projected on, so their neighbours' counts and shares take in part of that weight.", "These states are calculated without spin–orbit coupling, which would split Hf 5d and Sb 5p."], "values": {"filled_shells": {"Hf 5d": {"electrons_per_atom": 3.0, "centre_eV": -2.37, "lower_mark_eV": -6.1, "upper_mark_eV": -0.4}, "Pd 4d": {"electrons_per_atom": 9.1, "centre_eV": -4.23, "lower_mark_eV": -5.3, "upper_mark_eV": -2.8}, "Sb 5s": {"electrons_per_atom": 1.5, "centre_eV": -10.64, "lower_mark_eV": -11.5, "upper_mark_eV": -6.0}, "Sb 5p": {"electrons_per_atom": 3.7, "centre_eV": -4.04, "lower_mark_eV": -6.2, "upper_mark_eV": -1.5}}, "states_at_the_fermi_level_per_eV_per_atom": 0.55, "mean_states_per_eV_per_atom_in_ranges_from_the_fermi_level": {"−1.5 to 0 eV": 0.58, "−0.3 to 0 eV": 0.51, "0 to 0.3 eV": 0.74, "0 to 1.5 eV": 0.57}, "shares_at_the_fermi_level_percent": {"Hf 5d": 76, "Pd 4d": 10, "Sb 5p": 4, "Sb 5s": 1, "the rest": 9}, "states_at_the_fermi_level_per_eV_per_atom_of_its_element": {"Hf 5d": 0.84, "Pd 4d": 0.23, "Sb 5s": 0.011, "Sb 5p": 0.089}}, "structure": {"cell": {"a": 5.597, "b": 3.942, "c": 7.933, "beta": 109.04}, "sites": [["Hf", "2e", 0.1851, 0.25, 0.4186], ["Hf", "2e", 0.7399, 0.25, 0.936], ["Pd", "2e", 0.1301, 0.25, 0.8066], ["Sb", "2e", 0.6141, 0.25, 0.2973]], "relaxed_in": "r²SCAN", "starting_structure": "a calculated one from the Alexandria database"}, "ground_state": {"method": "r²SCAN", "program": "our DFT code", "energy_above_hull_meV_per_atom": 80, "magnetic_order": "none"}, "notes_on_the_results": {"notes": ["Within 1.5 eV of the Fermi level the density of states, per eV and atom and averaged over about 0.1 eV, is highest (0.87) at −0.65 eV. Within 1.5 eV of the Fermi level it is lowest (0.38) at −1.35 eV."]}, "run_times": {"this_property": ["Our DFT code, r²SCAN single point with density of states (8 atoms, 315 k-points, 1,989-point k-mesh for the density of states): 72 s on 16 vCPUs (Intel Xeon)."]}}